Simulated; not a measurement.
{"formula": "La2RuCu", "space_group": "Amm2", "property": "Bader charges", "method": {"name": "r²SCAN, with Bader's analysis of the density", "program": "our DFT code", "known_error": "In our tests on over 100 crystals, our DFT code's and VASP's mean charges of an element differed by 0.01 e in the median, and by about 0.3 e at most, in perchlorates, where our DFT code's match a calculation with all the electrons."}, "notes": ["A Bader charge is not an oxidation state: in a salt it's usually smaller, and in an alloy it also counts how the atoms share the space.", "Our own script averages the atoms' charges, and gives any maximum of the density on a bond between two like atoms of a non-metal or metalloid to those atoms.", "Electrons between the atoms, as in an electride, count as an atom's unless the density has a maximum there."], "caution": "The crystal's structure or ground state is in some doubt; see the notes after the results.", "structure": {"cell": {"a": 4.378, "b": 4.052, "c": 10.732}, "sites": [["La", "2a", 0, 0, 0], ["La", "2b", 0.5, 0, 0.2773], ["Ru", "2a", 0, 0, 0.721], ["Cu", "2b", 0.5, 0, 0.5723]], "relaxed_in": "r²SCAN", "starting_structure": "a calculated one from the Alexandria database"}, "values": {"mean_charges_e": {"La": 1.17, "Ru": -1.41, "Cu": -0.94}, "mean_basin_volumes_Å3": {"La": 23.8, "Ru": 26.3, "Cu": 21.2}}, "ground_state": {"method": "r²SCAN", "program": "our DFT code", "energy_above_hull_meV_per_atom": 64, "magnetic_order": "none"}, "notes_on_the_results": {"notes": ["The remaining notes are on the crystal's structure and ground state.", "Started from a learned potential's guess instead, DFT relaxes the crystal into another form, with space group Amm2 and 23.97 Å³ per atom, which is 5 meV per atom lower.", "Another structure of this formula, one from OQMD in space group P2_1/m, lies 44 meV per atom below the crystal."]}, "run_times": {"this_property": ["Our DFT code, r²SCAN single point with Bader charges (4 atoms, 2,304 k-points): 42 s on 4 vCPUs (AMD EPYC)."]}}